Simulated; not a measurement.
{"material": "amorphous Ba₀.₇Sr₀.₃O₁ on 4H-SiC", "family": "amorphous insulators on GaN and silicon carbide", "design": {"channel": "4H-SiC", "host": "Ba", "guest": "Sr", "share": 0.3, "nitrogen": 0}, "what": "one periodic stack of partly crystallised Ba₀.₇Sr₀.₃O₁ and 4H-SiC(0001), with two interfaces", "formula": "Ba30Sr13C120H24O55Si120", "method": "Quenched from the melt with the learned potential PET-MAD, and partly relaxed in r²SCAN with the channel's inner planes held. The barriers use this stack's line-up, HSE06 edges for the channel, and dielectric-dependent PBE0 edges for the vibrating glass. The channel is two mirrored halves, whose backs are capped with hydrogen and face each other across a gap.", "check_against_measurements": {"summary": "Barriers for holes were compared with 18 photoemission values from three groups, mostly of simple oxides on GaN. A change of insulator within one group's values was 0.63 eV off, against 1.03 eV for predicting no change, but among the metal oxides alone it was hardly better than predicting no change. Barriers for electrons failed the same check (1.6 eV off, no better than no change), and oxynitrides, the interface's own dipole and the other properties are unchecked.", "properties": {"barrier for holes": {"bar": "missed, with an error in a change of 0.63 eV, where 0.5 was allowed and predicting no change gives 1.03", "least_change_taken_as_resolved": "0.65 eV"}}, "failed": {"barrier for electrons": "an error in a change of 1.63 eV, against a bar of 0.50 and 1.60 for predicting no change"}}, "known_limit": "Against 12 measured cases on GaN and SiC, ten of this method's conduction edges were within about 0.8 eV, as often high as low. MgO's was about 3 eV too low, and that of an oxide of Al and Ti 1.5 eV too high. So a change in the barrier for electrons between insulators was no better than predicting none.", "caveats": ["By our own rule, a cell is partly crystallised if its cations' strongest Bragg peak is over half a perfect crystal's. Glassy ones have 0.15 to 0.4 of it, and some lie between.", "The hybrid's gaps of these glasses can miss those of real films by about 2 eV either way. Silica's is 9.9 eV against a measured 8.9 (Afanas'ev and Stesmans, 2000), and MgO's barriers on GaN are 2.3 eV for holes and 0.1 for electrons, against a measured 1.2 and 2.8 (Supardan and colleagues, 2019)."], "quench_ps": 13.8, "partly_crystallised": true, "strongest_bragg_peak_of_the_cations": 0.576, "barriers_ev": {"electrons": 0.201, "holes": 0.288}, "r2scan_gap_at_one_k_point_ev": 1.122, "largest_force_left_ev_angstrom": 0.147, "structure_from_learned_potential": {"lattice_angstrom": [[9.228, 5.328, 0.0], [-9.228, 5.328, 0.0], [0.0, 0.0, 53.008]], "sites_fractional": [["Si", 0.0001, 0.5033, 0.5072], ["Si", 0.164, 0.8354, 0.5202], ["Si", 0.0063, 0.01, 0.5195], ["Si", 0.1652, 0.339, 0.5175], ["Si", 0.336, 0.6665, 0.5195], ["Si", 0.3404, 0.1703, 0.519], ["Si", 0.5016, 0.4991, 0.5188], ["Si", 0.6699, 0.8336, 0.5182], ["Si", 0.5016, 0.9959, 0.5185], ["Si", 0.6791, 0.332, 0.5185], ["Si", 0.8328, 0.6667, 0.5188], ["Si", 0.8317, 0.1649, 0.5087], ["C", 0.1694, 0.6695, 0.5061], ["C", 0.3337, 0.9985, 0.5067], ["C", 0.1719, 0.1729, 0.5062], ["C", 0.3345, 0.5012, 0.5059], ["C", 0.5012, 0.8313, 0.5059], ["C", 0.509, 0.3345, 0.5066], ["C", 0.6678, 0.6666, 0.5058], ["C", 0.837, 0.0008, 0.505], ["C", 0.6647, 0.1637, 0.5043], ["C", 0.8332, 0.5022, 0.5042], ["C", 0.0, 0.8369, 0.5069], ["C", 0.9981, 0.3337, 0.5034], ["Si", 0.1687, 0.6691, 0.4692], ["Si", 0.3327, 0.9996, 0.4706], ["Si", 0.1686, 0.1677, 0.4703], ["Si", 0.3348, 0.5005, 0.4702], ["Si", 0.4998, 0.832, 0.4702], ["Si", 0.5014, 0.3335, 0.4705], ["Si", 0.6663, 0.6665, 0.4702], ["Si", 0.8337, 0.9987, 0.4689], ["Si", 0.6644, 0.1656, 0.4686], ["Si", 0.8316, 0.5007, 0.4686], ["Si", 0.0004, 0.8349, 0.4707], ["Si", 0.0004, 0.333, 0.4675], ["C", 0.1667, 0.5, 0.4577], ["C", 0.3333, 0.8333, 0.4577], ["C", 0.1667, 1.0, 0.4577], ["C", 0.3333, 0.3333, 0.4577], ["C", 0.5, 0.6667, 0.4577], ["C", 0.5, 0.1667, 0.4577], ["C", 0.6667, 0.5, 0.4577], ["C", 0.8333, 0.8333, 0.4577], ["C", 0.6667, 1.0, 0.4577], ["C", 0.8333, 0.3333, 0.4577], ["C", 0.0, 0.6667, 0.4577], ["C", 0.0, 0.1667, 0.4577], ["Si", 0.1667, 0.5, 0.422], ["Si", 0.3333, 0.8333, 0.422], ["Si", 0.1667, 1.0, 0.422], ["Si", 0.3333, 0.3333, 0.422], ["Si", 0.5, 0.6667, 0.422], ["Si", 0.5, 0.1667, 0.422], ["Si", 0.6667, 0.5, 0.422], ["Si", 0.8333, 0.8333, 0.422], ["Si", 0.6667, 1.0, 0.422], ["Si", 0.8333, 0.3333, 0.422], ["Si", 0.0, 0.6667, 0.422], ["Si", 0.0, 0.1667, 0.422], ["C", 0.1667, 0.6667, 0.4101], ["C", 0.3333, 0.0, 0.4101], ["C", 0.1667, 0.1667, 0.4101], ["C", 0.3333, 0.5, 0.4101], ["C", 0.5, 0.8333, 0.4101], ["C", 0.5, 0.3333, 0.4101], ["C", 0.6667, 0.6667, 0.4101], ["C", 0.8333, 0.0, 0.4101], ["C", 0.6667, 0.1667, 0.4101], ["C", 0.8333, 0.5, 0.4101], ["C", 0.0, 0.8333, 0.4101], ["C", 0.0, 0.3333, 0.4101], ["Si", 0.1667, 0.6667, 0.3745], ["Si", 0.3333, 0.0, 0.3745], ["Si", 0.1667, 0.1667, 0.3745], ["Si", 0.3333, 0.5, 0.3745], ["Si", 0.5, 0.8333, 0.3745], ["Si", 0.5, 0.3333, 0.3745], ["Si", 0.6667, 0.6667, 0.3745], ["Si", 0.8333, 0.0, 0.3745], ["Si", 0.6667, 0.1667, 0.3745], ["Si", 0.8333, 0.5, 0.3745], ["Si", 0.0, 0.8333, 0.3745], ["Si", 0.0, 0.3333, 0.3745], ["C", 1.0, 0.5, 0.3627], ["C", 0.1667, 0.8333, 0.3627], ["C", 0.0, 0.0, 0.3627], ["C", 0.1667, 0.3333, 0.3627], ["C", 0.3333, 0.6667, 0.3627], ["C", 0.3333, 0.1667, 0.3627], ["C", 0.5, 0.5, 0.3627], ["C", 0.6667, 0.8333, 0.3627], ["C", 0.5, 1.0, 0.3627], ["C", 0.6667, 0.3333, 0.3627], ["C", 0.8333, 0.6667, 0.3627], ["C", 0.8333, 0.1667, 0.3627], ["Si", 1.0, 0.5, 0.327], ["Si", 0.1667, 0.8333, 0.327], ["Si", 0.0, 0.0, 0.327], ["Si", 0.1667, 0.3333, 0.327], ["Si", 0.3333, 0.6667, 0.327], ["Si", 0.3333, 0.1667, 0.327], ["Si", 0.5, 0.5, 0.327], ["Si", 0.6667, 0.8333, 0.327], ["Si", 0.5, 1.0, 0.327], ["Si", 0.6667, 0.3333, 0.327], ["Si", 0.8333, 0.6667, 0.327], ["Si", 0.8333, 0.1667, 0.327], ["C", 0.1667, 0.6667, 0.3151], ["C", 0.3333, 0.0, 0.3151], ["C", 0.1667, 0.1667, 0.3151], ["C", 0.3333, 0.5, 0.3151], ["C", 0.5, 0.8333, 0.3151], ["C", 0.5, 0.3333, 0.3151], ["C", 0.6667, 0.6667, 0.3151], ["C", 0.8333, 0.0, 0.3151], ["C", 0.6667, 0.1667, 0.3151], ["C", 0.8333, 0.5, 0.3151], ["C", 0.0, 0.8333, 0.3151], ["C", 0.0, 0.3333, 0.3151], ["H", 0.1667, 0.6667, 0.2949], ["H", 0.3333, 0.0, 0.2949], ["H", 0.1667, 0.1667, 0.2949], ["H", 0.3333, 0.5, 0.2949], ["H", 0.5, 0.8333, 0.2949], ["H", 0.5, 0.3333, 0.2949], ["H", 0.6667, 0.6667, 0.2949], ["H", 0.8333, 0.0, 0.2949], ["H", 0.6667, 0.1667, 0.2949], ["H", 0.8333, 0.5, 0.2949], ["H", 0.0, 0.8333, 0.2949], ["H", 0.0, 0.3333, 0.2949], ["Si", 0.0002, 0.5008, 0.0066], ["Si", 0.1683, 0.8398, 0.997], ["Si", 0.9992, 0.0003, 0.0071], ["Si", 0.164, 0.3284, 0.9984], ["Si", 0.331, 0.6643, 0.9972], ["Si", 0.336, 0.1705, 0.9991], ["Si", 0.4978, 0.4979, 0.0077], ["Si", 0.6567, 0.8272, 0.9977], ["Si", 0.4994, 0.0034, 0.9977], ["Si", 0.6668, 0.3383, 0.9986], ["Si", 0.8341, 0.6708, 0.9985], ["Si", 0.8308, 0.1662, 0.9978], ["C", 0.1674, 0.6704, 0.0106], ["C", 0.3324, 0.0017, 0.0109], ["C", 0.1668, 0.1669, 0.0124], ["C", 0.3296, 0.4977, 0.0113], ["C", 0.4959, 0.8323, 0.0107], ["C", 0.5011, 0.3331, 0.013], ["C", 0.6663, 0.6668, 0.0117], ["C", 0.8286, 0.997, 0.0107], ["C", 0.6675, 0.1702, 0.0108], ["C", 0.8341, 0.5041, 0.0116], ["C", 0.0004, 0.8332, 0.0117], ["C", 0.9993, 0.3322, 0.0114], ["Si", 0.1683, 0.6691, 0.0474], ["Si", 0.3333, 0.0, 0.0466], ["Si", 0.1675, 0.167, 0.0481], ["Si", 0.3322, 0.5001, 0.0478], ["Si", 0.4991, 0.8334, 0.0465], ["Si", 0.5003, 0.3319, 0.0484], ["Si", 0.6672, 0.6677, 0.0479], ["Si", 0.831, 0.9994, 0.0476], ["Si", 0.6665, 0.1671, 0.0466], ["Si", 0.8328, 0.5004, 0.0479], ["Si", 0.0009, 0.8329, 0.0479], ["Si", 0.9993, 0.3323, 0.0477], ["C", 0.1667, 0.5, 0.0593], ["C", 0.3333, 0.8333, 0.0593], ["C", 0.1667, 1.0, 0.0593], ["C", 0.3333, 0.3333, 0.0593], ["C", 0.5, 0.6667, 0.0593], ["C", 0.5, 0.1667, 0.0593], ["C", 0.6667, 0.5, 0.0593], ["C", 0.8333, 0.8333, 0.0593], ["C", 0.6667, 1.0, 0.0593], ["C", 0.8333, 0.3333, 0.0593], ["C", 0.0, 0.6667, 0.0593], ["C", 0.0, 0.1667, 0.0593], ["Si", 0.1667, 0.5, 0.095], ["Si", 0.3333, 0.8333, 0.095], ["Si", 0.1667, 1.0, 0.095], ["Si", 0.3333, 0.3333, 0.095], ["Si", 0.5, 0.6667, 0.095], ["Si", 0.5, 0.1667, 0.095], ["Si", 0.6667, 0.5, 0.095], ["Si", 0.8333, 0.8333, 0.095], ["Si", 0.6667, 1.0, 0.095], ["Si", 0.8333, 0.3333, 0.095], ["Si", 0.0, 0.6667, 0.095], ["Si", 0.0, 0.1667, 0.095], ["C", 0.1667, 0.6667, 0.1069], ["C", 0.3333, 0.0, 0.1069], ["C", 0.1667, 0.1667, 0.1069], ["C", 0.3333, 0.5, 0.1069], ["C", 0.5, 0.8333, 0.1069], ["C", 0.5, 0.3333, 0.1069], ["C", 0.6667, 0.6667, 0.1069], ["C", 0.8333, 0.0, 0.1069], ["C", 0.6667, 0.1667, 0.1069], ["C", 0.8333, 0.5, 0.1069], ["C", 0.0, 0.8333, 0.1069], ["C", 0.0, 0.3333, 0.1069], ["Si", 0.1667, 0.6667, 0.1425], ["Si", 0.3333, 0.0, 0.1425], ["Si", 0.1667, 0.1667, 0.1425], ["Si", 0.3333, 0.5, 0.1425], ["Si", 0.5, 0.8333, 0.1425], ["Si", 0.5, 0.3333, 0.1425], ["Si", 0.6667, 0.6667, 0.1425], ["Si", 0.8333, 0.0, 0.1425], ["Si", 0.6667, 0.1667, 0.1425], ["Si", 0.8333, 0.5, 0.1425], ["Si", 0.0, 0.8333, 0.1425], ["Si", 0.0, 0.3333, 0.1425], ["C", 1.0, 0.5, 0.1543], ["C", 0.1667, 0.8333, 0.1543], ["C", 0.0, 0.0, 0.1543], ["C", 0.1667, 0.3333, 0.1543], ["C", 0.3333, 0.6667, 0.1543], ["C", 0.3333, 0.1667, 0.1543], ["C", 0.5, 0.5, 0.1543], ["C", 0.6667, 0.8333, 0.1543], ["C", 0.5, 1.0, 0.1543], ["C", 0.6667, 0.3333, 0.1543], ["C", 0.8333, 0.6667, 0.1543], ["C", 0.8333, 0.1667, 0.1543], ["Si", 1.0, 0.5, 0.19], ["Si", 0.1667, 0.8333, 0.19], ["Si", 0.0, 0.0, 0.19], ["Si", 0.1667, 0.3333, 0.19], ["Si", 0.3333, 0.6667, 0.19], ["Si", 0.3333, 0.1667, 0.19], ["Si", 0.5, 0.5, 0.19], ["Si", 0.6667, 0.8333, 0.19], ["Si", 0.5, 1.0, 0.19], ["Si", 0.6667, 0.3333, 0.19], ["Si", 0.8333, 0.6667, 0.19], ["Si", 0.8333, 0.1667, 0.19], ["C", 0.1667, 0.6667, 0.2019], ["C", 0.3333, 0.0, 0.2019], ["C", 0.1667, 0.1667, 0.2019], ["C", 0.3333, 0.5, 0.2019], ["C", 0.5, 0.8333, 0.2019], ["C", 0.5, 0.3333, 0.2019], ["C", 0.6667, 0.6667, 0.2019], ["C", 0.8333, 0.0, 0.2019], ["C", 0.6667, 0.1667, 0.2019], ["C", 0.8333, 0.5, 0.2019], ["C", 0.0, 0.8333, 0.2019], ["C", 0.0, 0.3333, 0.2019], ["H", 0.1667, 0.6667, 0.2221], ["H", 0.3333, 0.0, 0.2221], ["H", 0.1667, 0.1667, 0.2221], ["H", 0.3333, 0.5, 0.2221], ["H", 0.5, 0.8333, 0.2221], ["H", 0.5, 0.3333, 0.2221], ["H", 0.6667, 0.6667, 0.2221], ["H", 0.8333, 0.0, 0.2221], ["H", 0.6667, 0.1667, 0.2221], ["H", 0.8333, 0.5, 0.2221], ["H", 0.0, 0.8333, 0.2221], ["H", 0.0, 0.3333, 0.2221], ["O", 0.3861, 0.729, 0.7742], ["O", 0.4734, 0.4802, 0.607], ["Ba", 0.5946, 0.9612, 0.6394], ["O", 0.8391, 0.1594, 0.968], ["Ba", 0.6847, 0.3978, 0.754], ["O", 0.8189, 0.1513, 0.6633], ["Sr", 0.0417, 0.9827, 0.8724], ["O", 0.8811, 0.3912, 0.7213], ["O", 0.9414, 0.4543, 0.9151], ["O", 0.8104, 0.9426, 0.8548], ["O", 0.6308, 0.3357, 0.8], ["O", 0.0158, 0.4386, 0.7838], ["Ba", 0.7666, 0.0991, 0.5731], ["O", 0.3493, 0.1754, 0.5494], ["O", 0.6469, 0.8086, 0.9677], ["Ba", 0.2636, 0.4975, 0.6332], ["O", 0.0299, 0.3542, 0.6029], ["Ba", 0.7041, 0.2267, 0.9356], ["O", 0.828, 0.642, 0.5488], ["Ba", 0.6258, 0.8716, 0.819], ["O", 0.9066, 0.8257, 0.6621], ["Sr", 0.5184, 0.6859, 0.5767], ["Sr", 0.9766, 0.6792, 0.9333], ["O", 0.1269, 0.3529, 0.5464], ["O", 0.6598, 0.4335, 0.6646], ["O", 0.2225, 0.2968, 0.661], ["O", 0.324, 0.6656, 0.5499], ["Sr", 0.6461, 0.4398, 0.5777], ["O", 0.7287, 0.3302, 0.5474], ["Ba", 0.8469, 0.3811, 0.6336], ["O", 0.5246, 0.0053, 0.5484], ["O", 0.4975, 0.6951, 0.6608], ["O", 0.4287, 0.9439, 0.8295], ["Sr", 0.6293, 0.7331, 0.8823], ["Sr", 0.0539, 0.3286, 0.6923], ["Ba", 0.2746, 0.0629, 0.9317], ["O", 0.4411, 0.6155, 0.8426], ["O", 0.7352, 0.8832, 0.6067], ["O", 0.1347, 0.8313, 0.8939], ["Ba", 0.4435, 0.5623, 0.7533], ["Ba", 0.3936, 0.1456, 0.8113], ["O", 0.8361, 0.6851, 0.9687], ["Ba", 0.5837, 0.5455, 0.9422], ["Ba", 0.122, 0.6105, 0.7483], ["O", 0.0528, 0.1551, 0.9035], ["Ba", 0.4228, 0.2159, 0.638], ["O", 0.7811, 0.6825, 0.9106], ["Sr", 0.3647, 0.9902, 0.8711], ["O", 0.3487, 0.2017, 0.97], ["O", 0.4814, 0.0829, 0.9096], ["Ba", 0.1563, 0.4173, 0.9288], ["O", 0.0789, 0.5617, 0.6634], ["Ba", 0.7932, 0.8843, 0.7041], ["O", 0.0656, 0.4279, 0.8547], ["Sr", 0.2866, 0.3988, 0.8667], ["O", 0.0047, 0.0314, 0.5495], ["Sr", 0.6927, 0.6577, 0.6346], ["Sr", 0.9363, 0.8381, 0.5787], ["O", 0.661, 0.5976, 0.7249], ["O", 0.4696, 0.1628, 0.7389], ["Sr", 0.3563, 0.0074, 0.5773], ["Sr", 0.5246, 0.9817, 0.7601], ["Ba", 0.4549, 0.8333, 0.933], ["O", 0.7377, 0.0781, 0.7864], ["O", 0.2705, 0.5225, 0.7196], ["Ba", 0.3086, 0.7456, 0.6896], ["O", 0.6632, 0.9978, 0.725], ["O", 0.2767, 0.1477, 0.8544], ["O", 0.6698, 0.3697, 0.9693], ["O", 0.5003, 0.0111, 0.9677], ["O", 0.0241, 0.1113, 0.7165], ["Ba", 0.0934, 0.7999, 0.6399], ["O", 0.157, 0.8411, 0.9668], ["Ba", 0.8464, 0.1534, 0.8803], ["Ba", 0.9176, 0.1976, 0.7514], ["O", 0.1544, 0.8227, 0.5507], ["O", 0.4097, 0.5453, 0.9067], ["O", 0.3134, 0.6411, 0.9676], ["O", 0.11, 0.7816, 0.7139], ["Ba", 0.4739, 0.4846, 0.6883], ["O", 0.4978, 0.4977, 0.5492], ["O", 0.3863, 0.005, 0.6684], ["O", 0.1539, 0.3095, 0.9691], ["Ba", 0.2529, 0.6374, 0.819], ["O", 0.5767, 0.1512, 0.6074], ["O", 0.6897, 0.8485, 0.5482], ["O", 0.6969, 0.9483, 0.911], ["Ba", 0.2252, 0.0485, 0.7098], ["Ba", 0.223, 0.2644, 0.5793], ["Ba", 0.9672, 0.5715, 0.8754], ["O", 0.169, 0.0163, 0.6078], ["Ba", 0.8347, 0.2994, 0.8142], ["O", 0.8686, 0.6134, 0.6072], ["Ba", 0.0457, 0.5322, 0.5675], ["Ba", 0.8765, 0.9668, 0.9403], ["Sr", 0.8851, 0.5932, 0.694], ["Ba", 0.9848, 0.0769, 0.6392], ["Ba", 0.6394, 0.1769, 0.6975]]}, "structure_after_r2scan": {"lattice_angstrom": [[9.228, 5.328, 0.0], [-9.228, 5.328, 0.0], [0.0, 0.0, 53.008]], "sites_fractional": [["Si", 0.9994, 0.5017, 0.5083], ["Si", 0.1634, 0.833, 0.5197], ["Si", 0.0052, 0.0065, 0.5196], ["Si", 0.1652, 0.3363, 0.5175], ["Si", 0.3365, 0.6653, 0.5195], ["Si", 0.3399, 0.1683, 0.5191], ["Si", 0.5011, 0.4974, 0.5186], ["Si", 0.667, 0.8311, 0.5181], ["Si", 0.5016, 0.9952, 0.5178], ["Si", 0.6789, 0.3303, 0.5181], ["Si", 0.832, 0.6661, 0.5185], ["Si", 0.8316, 0.1645, 0.5087], ["C", 0.1691, 0.6676, 0.5061], ["C", 0.3333, 0.9974, 0.5066], ["C", 0.171, 0.1703, 0.5064], ["C", 0.3341, 0.4995, 0.5059], ["C", 0.5001, 0.83, 0.5055], ["C", 0.5081, 0.3329, 0.5066], ["C", 0.6668, 0.6654, 0.5057], ["C", 0.8359, 0.9997, 0.5054], ["C", 0.6648, 0.1628, 0.5038], ["C", 0.8335, 0.5015, 0.5042], ["C", 0.9994, 0.8352, 0.5067], ["C", 0.9987, 0.3331, 0.5032], ["Si", 0.1683, 0.6684, 0.4693], ["Si", 0.3325, 0.9993, 0.4707], ["Si", 0.1687, 0.1673, 0.4706], ["Si", 0.3348, 0.5001, 0.4704], ["Si", 0.4995, 0.8315, 0.4702], ["Si", 0.5014, 0.3332, 0.4706], ["Si", 0.6661, 0.6663, 0.4703], ["Si", 0.8334, 0.9986, 0.4691], ["Si", 0.6646, 0.1654, 0.4685], ["Si", 0.8319, 0.5008, 0.4687], ["Si", 0.0004, 0.8347, 0.4708], ["Si", 0.0005, 0.333, 0.4675], ["C", 0.1667, 0.5, 0.4577], ["C", 0.3333, 0.8333, 0.4577], ["C", 0.1667, 1.0, 0.4577], ["C", 0.3333, 0.3333, 0.4577], ["C", 0.5, 0.6667, 0.4577], ["C", 0.5, 0.1667, 0.4577], ["C", 0.6667, 0.5, 0.4577], ["C", 0.8333, 0.8333, 0.4577], ["C", 0.6667, 1.0, 0.4577], ["C", 0.8333, 0.3333, 0.4577], ["C", 0.0, 0.6667, 0.4577], ["C", 0.0, 0.1667, 0.4577], ["Si", 0.1667, 0.5, 0.422], ["Si", 0.3333, 0.8333, 0.422], ["Si", 0.1667, 1.0, 0.422], ["Si", 0.3333, 0.3333, 0.422], ["Si", 0.5, 0.6667, 0.422], ["Si", 0.5, 0.1667, 0.422], ["Si", 0.6667, 0.5, 0.422], ["Si", 0.8333, 0.8333, 0.422], ["Si", 0.6667, 1.0, 0.422], ["Si", 0.8333, 0.3333, 0.422], ["Si", 0.0, 0.6667, 0.422], ["Si", 0.0, 0.1667, 0.422], ["C", 0.1667, 0.6667, 0.4101], ["C", 0.3333, 0.0, 0.4101], ["C", 0.1667, 0.1667, 0.4101], ["C", 0.3333, 0.5, 0.4101], ["C", 0.5, 0.8333, 0.4101], ["C", 0.5, 0.3333, 0.4101], ["C", 0.6667, 0.6667, 0.4101], ["C", 0.8333, 0.0, 0.4101], ["C", 0.6667, 0.1667, 0.4101], ["C", 0.8333, 0.5, 0.4101], ["C", 0.0, 0.8333, 0.4101], ["C", 0.0, 0.3333, 0.4101], ["Si", 0.1667, 0.6667, 0.3745], ["Si", 0.3333, 0.0, 0.3745], ["Si", 0.1667, 0.1667, 0.3745], ["Si", 0.3333, 0.5, 0.3745], ["Si", 0.5, 0.8333, 0.3745], ["Si", 0.5, 0.3333, 0.3745], ["Si", 0.6667, 0.6667, 0.3745], ["Si", 0.8333, 0.0, 0.3745], ["Si", 0.6667, 0.1667, 0.3745], ["Si", 0.8333, 0.5, 0.3745], ["Si", 0.0, 0.8333, 0.3745], ["Si", 0.0, 0.3333, 0.3745], ["C", 1.0, 0.5, 0.3627], ["C", 0.1667, 0.8333, 0.3627], ["C", 0.0, 0.0, 0.3627], ["C", 0.1667, 0.3333, 0.3627], ["C", 0.3333, 0.6667, 0.3627], ["C", 0.3333, 0.1667, 0.3627], ["C", 0.5, 0.5, 0.3627], ["C", 0.6667, 0.8333, 0.3627], ["C", 0.5, 1.0, 0.3627], ["C", 0.6667, 0.3333, 0.3627], ["C", 0.8333, 0.6667, 0.3627], ["C", 0.8333, 0.1667, 0.3627], ["Si", 1.0, 0.5, 0.327], ["Si", 0.1667, 0.8333, 0.327], ["Si", 0.0, 0.0, 0.327], ["Si", 0.1667, 0.3333, 0.327], ["Si", 0.3333, 0.6667, 0.327], ["Si", 0.3333, 0.1667, 0.327], ["Si", 0.5, 0.5, 0.327], ["Si", 0.6667, 0.8333, 0.327], ["Si", 0.5, 1.0, 0.327], ["Si", 0.6667, 0.3333, 0.327], ["Si", 0.8333, 0.6667, 0.327], ["Si", 0.8333, 0.1667, 0.327], ["C", 0.1667, 0.6667, 0.3151], ["C", 0.3333, 0.0, 0.3151], ["C", 0.1667, 0.1667, 0.3151], ["C", 0.3333, 0.5, 0.3151], ["C", 0.5, 0.8333, 0.3151], ["C", 0.5, 0.3333, 0.3151], ["C", 0.6667, 0.6667, 0.3151], ["C", 0.8333, 0.0, 0.3151], ["C", 0.6667, 0.1667, 0.3151], ["C", 0.8333, 0.5, 0.3151], ["C", 0.0, 0.8333, 0.3151], ["C", 0.0, 0.3333, 0.3151], ["H", 0.1667, 0.6667, 0.2949], ["H", 0.3333, 0.0, 0.2949], ["H", 0.1667, 0.1667, 0.2949], ["H", 0.3333, 0.5, 0.2949], ["H", 0.5, 0.8333, 0.2949], ["H", 0.5, 0.3333, 0.2949], ["H", 0.6667, 0.6667, 0.2949], ["H", 0.8333, 0.0, 0.2949], ["H", 0.6667, 0.1667, 0.2949], ["H", 0.8333, 0.5, 0.2949], ["H", 0.0, 0.8333, 0.2949], ["H", 0.0, 0.3333, 0.2949], ["Si", 0.9997, 0.5011, 0.0061], ["Si", 0.1667, 0.8379, 0.9968], ["Si", 0.9983, 0.9999, 0.0064], ["Si", 0.1653, 0.328, 0.9981], ["Si", 0.3289, 0.663, 0.9977], ["Si", 0.3365, 0.1684, 0.9989], ["Si", 0.4975, 0.4973, 0.0076], ["Si", 0.6528, 0.8247, 0.998], ["Si", 0.499, 0.0014, 0.998], ["Si", 0.6667, 0.3389, 0.9986], ["Si", 0.8321, 0.671, 0.9986], ["Si", 0.8302, 0.1681, 0.9971], ["C", 0.1663, 0.6699, 0.0109], ["C", 0.3318, 0.9999, 0.0109], ["C", 0.1666, 0.1659, 0.0121], ["C", 0.3295, 0.4972, 0.0115], ["C", 0.4941, 0.8312, 0.0112], ["C", 0.5001, 0.3326, 0.013], ["C", 0.6649, 0.6661, 0.0122], ["C", 0.8275, 0.9972, 0.0101], ["C", 0.6668, 0.1699, 0.0107], ["C", 0.8339, 0.5042, 0.0117], ["C", 0.9996, 0.8333, 0.0117], ["C", 0.9997, 0.3325, 0.011], ["Si", 0.168, 0.669, 0.0473], ["Si", 0.3328, 0.9996, 0.0464], ["Si", 0.1674, 0.1665, 0.0478], ["Si", 0.3322, 0.4999, 0.0477], ["Si", 0.4985, 0.8328, 0.0465], ["Si", 0.5001, 0.3317, 0.0482], ["Si", 0.6668, 0.6672, 0.0479], ["Si", 0.8309, 0.9993, 0.0471], ["Si", 0.6666, 0.1673, 0.0463], ["Si", 0.833, 0.5004, 0.0477], ["Si", 0.0009, 0.8331, 0.0476], ["Si", 0.9994, 0.3324, 0.0474], ["C", 0.1667, 0.5, 0.0593], ["C", 0.3333, 0.8333, 0.0593], ["C", 0.1667, 1.0, 0.0593], ["C", 0.3333, 0.3333, 0.0593], ["C", 0.5, 0.6667, 0.0593], ["C", 0.5, 0.1667, 0.0593], ["C", 0.6667, 0.5, 0.0593], ["C", 0.8333, 0.8333, 0.0593], ["C", 0.6667, 1.0, 0.0593], ["C", 0.8333, 0.3333, 0.0593], ["C", 0.0, 0.6667, 0.0593], ["C", 0.0, 0.1667, 0.0593], ["Si", 0.1667, 0.5, 0.095], ["Si", 0.3333, 0.8333, 0.095], ["Si", 0.1667, 1.0, 0.095], ["Si", 0.3333, 0.3333, 0.095], ["Si", 0.5, 0.6667, 0.095], ["Si", 0.5, 0.1667, 0.095], ["Si", 0.6667, 0.5, 0.095], ["Si", 0.8333, 0.8333, 0.095], ["Si", 0.6667, 1.0, 0.095], ["Si", 0.8333, 0.3333, 0.095], ["Si", 0.0, 0.6667, 0.095], ["Si", 0.0, 0.1667, 0.095], ["C", 0.1667, 0.6667, 0.1069], ["C", 0.3333, 0.0, 0.1069], ["C", 0.1667, 0.1667, 0.1069], ["C", 0.3333, 0.5, 0.1069], ["C", 0.5, 0.8333, 0.1069], ["C", 0.5, 0.3333, 0.1069], ["C", 0.6667, 0.6667, 0.1069], ["C", 0.8333, 0.0, 0.1069], ["C", 0.6667, 0.1667, 0.1069], ["C", 0.8333, 0.5, 0.1069], ["C", 0.0, 0.8333, 0.1069], ["C", 0.0, 0.3333, 0.1069], ["Si", 0.1667, 0.6667, 0.1425], ["Si", 0.3333, 0.0, 0.1425], ["Si", 0.1667, 0.1667, 0.1425], ["Si", 0.3333, 0.5, 0.1425], ["Si", 0.5, 0.8333, 0.1425], ["Si", 0.5, 0.3333, 0.1425], ["Si", 0.6667, 0.6667, 0.1425], ["Si", 0.8333, 0.0, 0.1425], ["Si", 0.6667, 0.1667, 0.1425], ["Si", 0.8333, 0.5, 0.1425], ["Si", 0.0, 0.8333, 0.1425], ["Si", 0.0, 0.3333, 0.1425], ["C", 1.0, 0.5, 0.1543], ["C", 0.1667, 0.8333, 0.1543], ["C", 0.0, 0.0, 0.1543], ["C", 0.1667, 0.3333, 0.1543], ["C", 0.3333, 0.6667, 0.1543], ["C", 0.3333, 0.1667, 0.1543], ["C", 0.5, 0.5, 0.1543], ["C", 0.6667, 0.8333, 0.1543], ["C", 0.5, 1.0, 0.1543], ["C", 0.6667, 0.3333, 0.1543], ["C", 0.8333, 0.6667, 0.1543], ["C", 0.8333, 0.1667, 0.1543], ["Si", 1.0, 0.5, 0.19], ["Si", 0.1667, 0.8333, 0.19], ["Si", 0.0, 0.0, 0.19], ["Si", 0.1667, 0.3333, 0.19], ["Si", 0.3333, 0.6667, 0.19], ["Si", 0.3333, 0.1667, 0.19], ["Si", 0.5, 0.5, 0.19], ["Si", 0.6667, 0.8333, 0.19], ["Si", 0.5, 1.0, 0.19], ["Si", 0.6667, 0.3333, 0.19], ["Si", 0.8333, 0.6667, 0.19], ["Si", 0.8333, 0.1667, 0.19], ["C", 0.1667, 0.6667, 0.2019], ["C", 0.3333, 0.0, 0.2019], ["C", 0.1667, 0.1667, 0.2019], ["C", 0.3333, 0.5, 0.2019], ["C", 0.5, 0.8333, 0.2019], ["C", 0.5, 0.3333, 0.2019], ["C", 0.6667, 0.6667, 0.2019], ["C", 0.8333, 0.0, 0.2019], ["C", 0.6667, 0.1667, 0.2019], ["C", 0.8333, 0.5, 0.2019], ["C", 0.0, 0.8333, 0.2019], ["C", 0.0, 0.3333, 0.2019], ["H", 0.1667, 0.6667, 0.2221], ["H", 0.3333, 0.0, 0.2221], ["H", 0.1667, 0.1667, 0.2221], ["H", 0.3333, 0.5, 0.2221], ["H", 0.5, 0.8333, 0.2221], ["H", 0.5, 0.3333, 0.2221], ["H", 0.6667, 0.6667, 0.2221], ["H", 0.8333, 0.0, 0.2221], ["H", 0.6667, 0.1667, 0.2221], ["H", 0.8333, 0.5, 0.2221], ["H", 0.0, 0.8333, 0.2221], ["H", 0.0, 0.3333, 0.2221], ["O", 0.3731, 0.711, 0.7764], ["O", 0.4816, 0.4641, 0.6074], ["Ba", 0.6041, 0.9303, 0.6396], ["O", 0.8401, 0.1696, 0.9672], ["Ba", 0.6827, 0.375, 0.752], ["O", 0.829, 0.129, 0.6618], ["Sr", 0.0126, 0.966, 0.8717], ["O", 0.8824, 0.3518, 0.7219], ["O", 0.9123, 0.4474, 0.9146], ["O", 0.7827, 0.9307, 0.855], ["O", 0.6143, 0.3273, 0.7981], ["O", 0.0119, 0.4015, 0.7862], ["Ba", 0.7563, 0.0814, 0.573], ["O", 0.3489, 0.171, 0.5495], ["O", 0.6306, 0.7977, 0.9684], ["Ba", 0.2827, 0.4766, 0.6372], ["O", 0.0735, 0.3814, 0.6036], ["Ba", 0.6699, 0.2135, 0.9355], ["O", 0.8252, 0.6418, 0.5485], ["Ba", 0.5898, 0.8567, 0.8187], ["O", 0.9297, 0.7896, 0.6643], ["Sr", 0.5183, 0.6739, 0.5772], ["Sr", 0.9516, 0.675, 0.9327], ["O", 0.1247, 0.3459, 0.5464], ["O", 0.669, 0.401, 0.6651], ["O", 0.2316, 0.2591, 0.6634], ["O", 0.3277, 0.6654, 0.5499], ["Sr", 0.6539, 0.4412, 0.5766], ["O", 0.7304, 0.3263, 0.5468], ["Ba", 0.8663, 0.3591, 0.6334], ["O", 0.5265, 0.0057, 0.5476], ["O", 0.5223, 0.6641, 0.6643], ["O", 0.4321, 0.9618, 0.8314], ["Sr", 0.5921, 0.7249, 0.8827], ["Sr", 0.0587, 0.2995, 0.6933], ["Ba", 0.2287, 0.0758, 0.9317], ["O", 0.4128, 0.6004, 0.8444], ["O", 0.7443, 0.8587, 0.6072], ["O", 0.1066, 0.8144, 0.8928], ["Ba", 0.4512, 0.5521, 0.756], ["Ba", 0.3779, 0.1421, 0.8122], ["O", 0.8292, 0.689, 0.969], ["Ba", 0.5544, 0.5433, 0.9438], ["Ba", 0.1202, 0.5739, 0.7485], ["O", 0.0299, 0.1458, 0.9026], ["Ba", 0.4317, 0.1869, 0.637], ["O", 0.7547, 0.6963, 0.9129], ["Sr", 0.3425, 0.986, 0.8724], ["O", 0.3545, 0.1954, 0.9696], ["O", 0.4337, 0.0904, 0.9118], ["Ba", 0.1231, 0.403, 0.9296], ["O", 0.083, 0.5325, 0.6641], ["Ba", 0.7728, 0.8395, 0.7039], ["O", 0.0328, 0.4043, 0.8545], ["Sr", 0.2571, 0.3788, 0.8682], ["O", 0.0016, 0.0222, 0.5497], ["Sr", 0.7045, 0.6257, 0.6362], ["Sr", 0.9424, 0.8306, 0.5797], ["O", 0.6577, 0.5772, 0.7278], ["O", 0.4711, 0.1495, 0.733], ["Sr", 0.3544, 0.9951, 0.5762], ["Sr", 0.5004, 0.9542, 0.7561], ["Ba", 0.4029, 0.8281, 0.9334], ["O", 0.7118, 0.0575, 0.7823], ["O", 0.2723, 0.4871, 0.7217], ["Ba", 0.3448, 0.733, 0.6931], ["O", 0.5894, 0.9127, 0.7182], ["O", 0.2487, 0.135, 0.8542], ["O", 0.6721, 0.3744, 0.9694], ["O", 0.5034, 0.0045, 0.9682], ["O", 0.0058, 0.0741, 0.7167], ["Ba", 0.1196, 0.7737, 0.6392], ["O", 0.1537, 0.8354, 0.9665], ["Ba", 0.8223, 0.146, 0.8785], ["Ba", 0.9256, 0.176, 0.7537], ["O", 0.1533, 0.8182, 0.5501], ["O", 0.3764, 0.5281, 0.9079], ["O", 0.3049, 0.6355, 0.9681], ["O", 0.1267, 0.7522, 0.7159], ["Ba", 0.4793, 0.4391, 0.6916], ["O", 0.4968, 0.4929, 0.549], ["O", 0.3792, 0.9633, 0.6645], ["O", 0.164, 0.3086, 0.9687], ["Ba", 0.2181, 0.5953, 0.8185], ["O", 0.5807, 0.1054, 0.6067], ["O", 0.681, 0.8418, 0.5482], ["O", 0.6476, 0.9442, 0.9097], ["Ba", 0.2109, 0.0111, 0.7072], ["Ba", 0.2207, 0.2573, 0.5799], ["Ba", 0.9448, 0.5571, 0.8743], ["O", 0.174, 0.0013, 0.6083], ["Ba", 0.8027, 0.2684, 0.813], ["O", 0.8795, 0.5905, 0.6058], ["Ba", 0.0525, 0.53, 0.5688], ["Ba", 0.833, 0.9521, 0.9379], ["Sr", 0.9126, 0.5714, 0.6923], ["Ba", 0.9978, 0.039, 0.6429], ["Ba", 0.644, 0.1526, 0.6955]]}, "definitions": "The barrier for holes is the channel's valence edge less the insulator's, and that for electrons is the insulator's conduction edge less the channel's. By our own rule, the glass's valence edge passes over one filled level for every 20 anions, which in oxides usually puts it 0.2 to 0.7 eV under the highest, and with nitrogen can put it further. Its conduction edge passes over up to as many empty levels that are spread over fewer than ten atoms.", "run_times": ["r²SCAN and HSE06 on the channel's crystal (8 atoms): 8 s on 16 vCPUs (Intel Xeon).", "melt, quench and vibrations of the glass with PET-MAD, 6 runs (92 atoms): 1,122 to 1,205 s each on 4 vCPUs (AMD EPYC, Intel Xeon).", "r²SCAN relaxation of the glass in the DFT code, 6 runs (92 atoms): 292 to 1,151 s each on 16 vCPUs (AMD EPYC, Intel Xeon).", "levels of the glass in the DFT code, once with HSE06 and twice with dielectric-dependent PBE0, 6 runs (92 atoms): 361 to 1,125 s each on 16 vCPUs (AMD EPYC, Intel Xeon).", "melt and quench of the insulator on the channel with PET-MAD, 10 runs (266 atoms): 1,106 to 1,861 s each on 16 vCPUs (AMD EPYC).", "r²SCAN relaxation of the stack in the DFT code, 10 runs (362 atoms): 361 to 1,003 s each on 16 vCPUs (Intel Xeon)."]}